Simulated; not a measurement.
{"formula": "LiRaRhF6", "space_group": "P312", "property": "electric field gradients and quadrupole couplings", "method": {"name": "r²SCAN", "program": "dft", "known_error": "In our tests on 74 crystals, 83 quadrupole couplings of various elements lay typically 10% from the measured ones, and within 25% four times in five, though small ones can be far off."}, "notes": ["The gradients are for atoms at rest. Vzz is the tensor's principal value of largest size. A coupling is the size of eQVzz/h, for the isotope's tabulated quadrupole moment Q (Stone, IAEA, INDC(NDS)-0833, 2021).", "We haven't compared a gradient at Ra with measurement, so the known error doesn't cover it.", "The values leave out spin–orbit coupling.", "The remaining notes are on the crystal's structure and ground state.", "Nearly all the compounds of Ra from which the hull is built are copies of like elements' compounds, so a missing competing phase is likelier than usual.", "In our tests on compounds of Rh, Ir, Pd, Pt or Au with oxygen or a halogen, the gap in r²SCAN was typically 30 to 50% narrower than HSE06's, which may itself be too wide.", "With spin–orbit coupling a gap in r²SCAN is usually too narrow, so it needn't be nearer the real one than the gap without."], "structure": {"cell": {"a": 5.327, "c": 5.818}, "sites": [["Li", "1a", 0, 0, 0], ["Ra", "1d", "1/3", "2/3", 0.5], ["Rh", "1e", "2/3", "1/3", 0], ["F", "6l", 0.344, 0.0425, 0.8076]], "relaxed_in": "r²SCAN", "starting_structure": "a guess, made by putting other elements into another crystal's structure, with its cell estimated from like compounds, by learned potentials and a fit to DFT's volumes"}, "values": {"sites": {"Li": {"Vzz_1e21_V_per_m2": 0.011, "asymmetry": 0.0, "Vzz_axis": "along c", "isotope": "7Li", "quadrupole_coupling_size_MHz": 0.011, "highest_NQR_line_MHz": 0.005}, "Ra": {"Vzz_1e21_V_per_m2": -33.6, "asymmetry": 0.0}, "Rh": {"Vzz_1e21_V_per_m2": 0.37, "asymmetry": 0.0}, "F": {"Vzz_1e21_V_per_m2": 13.5, "asymmetry": 0.14}}}, "ground_state": {"method": "r²SCAN", "program": "dft", "energy_above_hull_meV_per_atom": 0, "magnetic_order": "none"}, "run_times": {"this_property": ["r²SCAN single point with electric field gradients (9 atoms, 7×7×7 k-mesh): 26 s on 4 vCPUs (Intel Xeon)."]}}